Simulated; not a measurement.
{"formula": "CuMoF6", "space_group": "I4/mmm", "property": "refractive index and optical absorption", "method": {"name": "r²SCAN+U by independent particles, moved to HSE06's gap, without excitons, local fields, phonons or spin–orbit coupling", "program": "dft", "known_error": "We have no test on magnets, and in our tests on 54 other crystals with direct gaps over 1.2 eV, it missed the refractive index measured below the gap by 3% on average."}, "notes": ["The onsets share the error of HSE06's gap. In our tests on 44 magnetic insulators of 3d metals, HSE06 missed the measured gap, mostly an edge of absorption, by 0.7 eV on average, and was usually too wide.", "Coordinates of k are in the reciprocal axes of the conventional cell.", "The remaining notes are on the crystal's structure and ground state.", "The gap in r²SCAN+U may be too narrow, but a U on Mo or W can also open a gap in a crystal that is really a metal.", "r²SCAN+U can choose the wrong magnetic order, or give one to a crystal that really has none.", "With a U, an order of the d orbitals can distort a crystal far more than it really does."], "caution": "Some of these results are doubtful; see the notes after them.", "structure": {"cell": {"a": 5.673, "c": 7.774}, "sites": [["Cu", "2a", 0, 0, 0], ["Mo", "2b", 0, 0, 0.5], ["F", "4e", 0, 0, 0.2394], ["F", "8h", 0.2589, 0.2589, 0]], "relaxed_in": "r²SCAN+U (U = 2.7 eV on Mo)", "starting_structure": "a calculated one from the Open Quantum Materials Database"}, "values": {"refractive_index_at_long_wavelengths": 1.55, "electronic_permittivity": 2.4, "refractive_index_at_589_nm": 1.61, "refractive_index_at_589_nm_by_polarisation": {"across c": 1.64, "along c": 1.52}, "birefringence_at_long_wavelengths": 0.067, "birefringence_at_589_nm": 0.12, "abbe_number": null, "onset_of_direct_absorption_at_1_per_μm_eV": 2.4, "onset_above_band_gap_eV": 0.27, "onset_of_direct_absorption_at_10_per_μm_eV": 5.25, "direct_absorption_at_589_nm_per_μm": 0, "efficiency_of_an_ideal_solar_cell_0.5_μm_thick_by_direct_absorption_percent": 8.8}, "ground_state": {"method": "r²SCAN+U", "program": "dft", "energy_above_hull_meV_per_atom": 38, "magnetic_order": "ferromagnetic"}, "notes_on_the_results": {"notes": ["Every transition is moved up by 1.22 eV, which makes the least direct gap 2.38 eV, as in HSE06. The band gap in HSE06 is 2.12 eV, and without a phonon or the flip of a spin nothing is absorbed between the two.", "The transition across r²SCAN+U's least direct gap, at a point near k = (0.43, 0, 0), is weak: its Kane energy 2|p|²/m is 0.03 eV, as a mean over polarisations (0.05 across c and 0.00 along c). No transition at that point up to 3.0 eV higher has a mean Kane energy of 1 eV.", "Some polarisation reaches 1 per μm at 2.39 eV, and at 2.64 eV all of them do, a spread of 0.25 eV. By axis, it is first reached at 2.39 eV across c and 2.64 eV along c.", "Up to 9 eV, the mean ε₂, smoothed by 0.1 eV, has 5 peaks, of which the lowest in energy and the most prominent are 0.58 at 2.6 eV, 0.76 at 5.5 eV, 3.2 at 7.3 eV and 2.6 at 8.8 eV.", "The mean index rises by 0.0140 from 656 to 486 nm, for an Abbe number of 43.2, which doesn't count, since the crystal absorbs at or near those wavelengths.", "Sunlight (AM1.5G) offers 12.0 mA/cm² above the band gap of 2.12 eV, of which a film 500 nm thick on a mirror, with no reflection at its front, absorbs 5.3 by direct transitions. With only the radiative loss of a perfect absorber with that gap, a film's efficiency would be 8.8%. That is as uncertain as the absorption near the edge.", "The shift exceeds the gap that it corrects, so the strength of the absorption near the edge is uncertain. Where that absorption is strong, the index is uncertain too, even at long wavelengths. In a magnet one shift for all transitions is crude, and those within an ion's own shell, which colour many such crystals, are missing.", "The remaining notes are on the crystal's structure and ground state.", "The crystal's relaxation began in space group Fm-3m with 8 atoms in the primitive cell, and didn't keep that symmetry.", "The crystal lies 38 meV per atom above another structure of this formula, one from the Materials Project in space group P-1."]}, "run_times": {"this_property": ["HSE06 single point with band energies (8 atoms, 75 k-points, bands at 5 k-points, spin-polarised): 18 s on 16 vCPUs (AMD EPYC).", "r²SCAN+U single point with independent-particle optics (8 atoms, 384 k-points, 192-point k-mesh for the optics, 71 bands, k·p interpolation between the k-points, spin-polarised): 66 s on 4 vCPUs (AMD EPYC).", "r²SCAN+U single point with independent-particle optics (8 atoms, 384 k-points, 1 k-point for the optics, 17 empty bands, spin-polarised): 39 s on 4 vCPUs (AMD EPYC).", "Together these used 12 vCPU-minutes."]}}